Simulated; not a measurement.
{"formula": "K2Pd3Tl", "space_group": "R-3m", "property": "plasma frequency and Fermi velocity", "method": {"name": "r²SCAN", "program": "The DFT code and BoltzTraP2 26.3.1", "known_error": "In our tests on 28 metals, its plasma frequencies missed the measured ones by 13% in the median and were mostly too high, most of all in the magnets Fe and FeSn, at 1.7 and 2.6 times the measured."}, "notes": ["BoltzTraP2 interpolated the bands from 189 irreducible k-points. The sums over the Fermi surface are at 300 K, without spin–orbit coupling. The plasma frequency is Drude's, unscreened. All electrons are taken to have one mean free path λ, which isn't calculated. Correlations that make electrons heavier are left out."], "structure": {"cell": {"a": 5.836, "c": 13.453}, "sites": [["K", "6c", 0, 0, 0.3796], ["Pd", "9d", 0.5, 0, 0.5], ["Tl", "3a", 0, 0, 0]], "relaxed_in": "r²SCAN", "starting_structure": "a calculated one from the Alexandria database"}, "values": {"plasma_frequency_eV": 4.11, "rms_fermi_velocity_1e5_m_per_s": 7.25, "resistivity_times_mean_free_path_1e-16_ohm_m2": 22.4, "lowest_plasma_frequency_eV": 3.22, "highest_plasma_frequency_eV": 5.48, "resistivity_times_mean_free_path_along_best_axis_1e-16_ohm_m2": 13.7, "resistivity_times_mean_free_path_along_worst_axis_1e-16_ohm_m2": 33.0}, "ground_state": {"method": "r²SCAN", "program": "dft", "energy_above_hull_meV_per_atom": 0, "magnetic_order": "none"}, "notes_on_the_results": {"notes": ["The plasma frequency is 3.22 eV in the ab plane and 5.48 along c, with a root mean square of 4.11. On their own k-mesh, these sums have 0.27 states per eV and atom at the Fermi level.", "The resistivity times λ is 33.0 × 10⁻¹⁶ Ω m² in the ab plane and 13.7 along c, with a harmonic mean of 22.4."]}, "run_times": {"this_property": ["r²SCAN single point with band energies, 2 runs (6 atoms, 7×7×7 k-mesh): 20 s (bands at 189 k-points) and 28 s (bands at 77 k-points) on 4 vCPUs (Intel Xeon).", "r²SCAN single point with band energies (6 atoms, 7×7×7 k-mesh, bands at 320 k-points): 12 s on 16 vCPUs (Intel Xeon).", "BoltzTraP2, band interpolation and Boltzmann transport, 2 runs (6 atoms, 4 bands): 7 s (77 irreducible k-points) and 7 s (189 irreducible k-points) on 4 vCPUs (AMD EPYC).", "Together these used 7.3 vCPU-minutes."]}}